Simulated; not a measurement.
{"formula": "EuZn2P2", "space_group": "P-3m1", "property": "relaxed structure and ground state", "method": {"name": "vdW-DF2", "program": "VASP 6.6.1", "in_general": "The crystal is relaxed with density functional theory in VASP, a plane-wave PAW code, using vdW-DF2, a nonlocal van der Waals functional, with spin. DFT starts from a learned potential's guess (PET-MAD or PET-OMat) where that lies near the starting structure, and from the starting structure too where the guess goes far. A few collinear magnetic orders are tried wherever a moment survives, and the relaxation keeps the starting symmetry unless such an order lowers it. All this is at 0 K, for perfectly ordered crystals, without zero-point energy, spin–orbit coupling or a Hubbard U. VASP gives the energies, forces and stresses, and our own optimiser moves the atoms and the cell, with the stress corrected for the finite cutoff."}, "caution": "Some of these results are doubtful; see the notes after them.", "structure": {"cell": {"a": 4.232, "c": 7.061}, "sites": [["Eu", "1a", 0, 0, 0], ["Zn", "2d", "1/3", "2/3", 0.3627], ["P", "2d", "1/3", "2/3", 0.7337]], "relaxed_in": "vdW-DF2", "starting_structure": "a calculated one from the Materials Project", "before_relaxation": {"space_group": "P-3m1", "cell": {"a": 4.064, "c": 6.911}, "sites": [["Eu", "1a", 0, 0, 0], ["Zn", "2d", "1/3", "2/3", 0.3659], ["P", "2d", "1/3", "2/3", 0.7298]]}}, "values": {"volume_Å3_per_atom": 21.9, "density_g_per_cm3": 5.23, "formation_energy_eV_per_atom": -0.723, "band_gap_eV": 0.0, "magnetic_order": "ferromagnetic", "net_spin_moment_μB_per_formula_unit": 6.95, "largest_atomic_spin_moment_μB": 6.77}, "notes_on_the_results": {"notes": ["Relaxed EuZn₂P₂: space group P-3m1, 5 atoms in the primitive cell, 21.90 Å³ per atom, 5.23 g/cm³", "Neighbours: Eu has 6 P at 3.08 Å and 6 Zn at 3.54 Å [EuP₆ octahedron, angles 87 to 93°]. Zn has 4 P (3 at 2.54 and 1 at 2.62 Å), 3 Zn at 3.12 Å and 3 Eu at 3.54 Å [ZnP₄ tetrahedron, angles 106 to 113°]. P has 4 Zn (3 at 2.54 and 1 at 2.62 Å) and 3 Eu at 3.08 Å.", "Formation energy: −0.723 eV per atom, from bcc Eu (space group Im-3m, antiferromagnetic in vdW-DF2), hcp Zn (space group P6_3/mmc) and black P (space group Cmce; measured enthalpies usually start from red P or else from white P, which lies higher).", "Magnetism: undecided, since the lowest states are too close to rank with confidence. One has opposed spins and no net moment, and the results here are for another, which is ferromagnetic, with a net moment of 6.95 μB per formula unit (μ₀M = 0.739 T). The moments within atomic spheres, whose radii are about 0.4 of each atom's shortest bond and so grow with it, are Eu 6.77 μB.", "This is the lowest state found from seven collinear starts. On the structure relaxed from parallel spins, rougher runs with fewer k-points give the states these energies in meV per Eu, by the share of Eu–Eu pairs that are opposed: parallel, 0; none at 4.23 Å, all at 7.06 Å and none at 7.33 Å, +1.4; 2/3 at 4.23 Å, none at 7.06 Å and 2/3 at 7.33 Å, +11.9; 2/3 at 4.23 Å, all at 7.06 Å and 2/3 at 7.33 Å, +12.0. With the full k-points, and relaxed only where that promised a gain, the best other state lies 2.2 meV per Eu higher. The list leaves out further states, from +12.9 up.", "Band gap (vdW-DF2): none, as the valence and conduction bands overlap, by at least 0.54 eV. The density of states at the Fermi level, averaged over about 0.1 eV, is 0.19 per eV per atom. Its spin polarisation is 85%, in favour of the majority spin. But vdW-DF2 puts europium's filled 4f states too high, which often closes a gap, and makes what is said of the two spins unreliable. The electrons here nearly fill whole bands, so the real crystal may well be a semiconductor."], "on_the_method": {"caveats": ["The density of states at the Fermi level, averaged over about 0.1 eV, is 0.19 per eV per atom. Its spin polarisation is 85%, in favour of the majority spin. But vdW-DF2 puts europium's filled 4f states too high, which often closes a gap, and makes what is said of the two spins unreliable."]}}, "run_times": {"this_calculation": ["VASP, vdW-DF2 single point, 8 runs (spin-polarised): from 32 s (5 atoms, 75 k-points, light settings) to 3.8 min (10 atoms, 144 k-points, light settings) on 16 vCPUs, summing to 16 min.", "VASP, vdW-DF2 single point, 3 runs (20 atoms, spin-polarised, light settings): from 5.5 min (72 k-points) to 7.5 min (128 k-points) on 32 vCPUs, summing to 19 min.", "The learned potential PET-OMat, finite-difference Hessian to precondition DFT's relaxation (5 atoms): 11 s on 4 vCPUs (AMD EPYC).", "VASP, vdW-DF2 relaxation (5 atoms, 240 k-points, spin-polarised, 3 steps): 3.0 min on 16 vCPUs (AMD EPYC).", "VASP, vdW-DF2 single point with band energies (5 atoms, 450 k-points, bands at 575 k-points, spin-polarised): 6.4 min on 16 vCPUs (AMD EPYC).", "Together these used 17 vCPU-hours."]}}